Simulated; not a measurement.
{"formula": "ZrTiRu", "space_group": "Imma", "property": "Mössbauer parameters", "of": {"nucleus": "99Ru"}, "method": {"name": "r²SCAN", "program": "dft", "known_error": "In our tests its isomer shifts missed 11 measured ones by 0.06 mm/s on average, of a range of 1.9."}, "notes": ["The parameters are for atoms at rest. Velocities are for the γ ray of 89.4 keV. The coupling is eQVzz, for the excited level's tabulated quadrupole moment Q of +231 mb (Stone, IAEA, INDC(NDS)-0833, 2021).", "The isomer shift is against Ru metal, from the density at the nucleus by a straight line that is fitted to the measured shifts of 11 sites. Four of those are complex ions, which we calculated in salts of our own choice. We haven't compared this nucleus's calculated couplings with measured ones."], "values": {"sites": {"Ru": {"isomer_shift_mm_per_s": 0.19, "quadrupole_coupling_mm_per_s": -0.78, "Vzz_1e21_V_per_m2": -10.0, "asymmetry": 0.2, "Vzz_axis": "at 73° to its shortest bond (to Ti)"}}}, "structure": {"cell": {"a": 5.483, "b": 5.494, "c": 6.946}, "sites": [["Zr", "4e", 0, 0.25, 0.6362], ["Ti", "4c", 0.25, 0.25, 0.25], ["Ru", "4a", 0, 0, 0]], "relaxed_in": "r²SCAN", "starting_structure": "a calculated one from the Alexandria database"}, "ground_state": {"method": "r²SCAN", "program": "dft", "energy_above_hull_meV_per_atom": 67, "magnetic_order": "none"}, "notes_on_the_results": {"notes": ["By Löwdin's projections, Ru's d orbitals hold 7.41 electrons, and dxy + dx²−y² − (dxz + dyz)/2 − dz² is +0.07, with z along the axis of Vzz. These counts move charge from anions to cations, so they compare only between sites with like neighbours, and to about 0.03 electron. A positive imbalance makes Vzz more positive, but uneven p orbitals, which aren't counted, often outweigh it."]}, "run_times": {"this_property": ["r²SCAN single point with electric field gradients (6 atoms, 16×16×16 k-mesh): 18 s on 16 vCPUs (AMD EPYC).", "r²SCAN single point with electric field gradients (6 atoms, 12×12×12 k-mesh): 32 s on 4 vCPUs (AMD EPYC).", "r²SCAN single point (6 atoms, 10×10×10 k-mesh): 21 s on 4 vCPUs (AMD EPYC).", "Together these used 8.3 vCPU-minutes."]}}